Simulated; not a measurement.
{"formula": "Li3AlGeO5", "space_group": "Pna2_1", "property": "band gap", "method": {"name": "HSE06, without phonons or spin–orbit coupling, but for the values that name the coupling", "program": "dft"}, "notes": ["HSE06's band edges were sought on its k-mesh, at points where the ground state's bands lie at or near their edges, and where its own levels pointed to a narrower gap. So a place that symmetry doesn't fix is usually taken from those bands, and is only rough.", "Coordinates of k are in the reciprocal axes of the conventional cell."], "values": {"band_gap_eV": 6.05, "gap_type": "indirect", "valence_top_at": "near k = (0, 0, 0.43)", "conduction_bottom_at": "Γ", "least_direct_gap_eV": 6.09, "least_direct_gap_at": "Γ", "band_gap_with_spin_orbit_eV": 6.05}, "structure": {"cell": {"a": 5.381, "b": 15.744, "c": 4.874}, "sites": [["Li", "4a", 0.1607, 0.0036, 0], ["Li", "4a", 0.1652, 0.1987, 0.0027], ["Li", "4a", 0.1798, 0.5991, 0.0026], ["Al", "4a", 0.1738, 0.7983, 0.0033], ["Ge", "4a", 0.1604, 0.4029, 0.9987], ["O", "4a", 0.1396, 0.2113, 0.4079], ["O", "4a", 0.1471, 0.6032, 0.4003], ["O", "4a", 0.1831, 0.9928, 0.3965], ["O", "4a", 0.1851, 0.8094, 0.3674], ["O", "4a", 0.1877, 0.3909, 0.3634]], "relaxed_in": "r²SCAN", "starting_structure": "a calculated one from the Materials Project"}, "ground_state": {"method": "r²SCAN", "program": "dft", "energy_above_hull_meV_per_atom": 0, "band_gap_eV": 4.9, "magnetic_order": "none"}, "notes_on_the_results": {"notes": ["Spin–orbit coupling doesn't change the gap in r²SCAN on this structure, and so is taken not to change HSE06's."], "on_the_method": {"known_error": "In our tests on 19 crystals other than halides to which it gave over 6 eV, HSE06 missed the measured gap, mostly an edge of absorption, by 0.65 eV on average, and was usually too narrow."}}, "run_times": {"this_property": ["HSE06 single point with band energies (40 atoms, 12 k-points, bands at 8 k-points): 80 s on 16 vCPUs (AMD EPYC).", "r²SCAN+SOC single point with band energies (40 atoms, 24 k-points, with a search for the band edges over many further k-points): 2.4 min on 16 vCPUs (AMD EPYC).", "Together these used 60 vCPU-minutes.", "Of these, the runs added for a study of the band edges with spin–orbit coupling (methods run: r²SCAN+SOC) used 39 vCPU-minutes.", "A calculation may also rest on runs that weren't added for it."]}}